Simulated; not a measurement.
{"formula": "Ti2AgAl", "space_group": "P4/mmm", "property": "plasma frequency and Fermi velocity", "method": {"name": "r²SCAN", "program": "The DFT code and BoltzTraP2 26.3.1", "known_error": "In our tests on 28 metals, its plasma frequencies missed the measured ones by 13% in the median and were mostly too high, most of all in the magnets Fe and FeSn, at 1.7 and 2.6 times the measured."}, "notes": ["BoltzTraP2 interpolated the bands from 162 irreducible k-points. The sums over the Fermi surface are at 300 K, without spin–orbit coupling. The plasma frequency is Drude's, unscreened. All electrons are taken to have one mean free path λ, which isn't calculated. Correlations that make electrons heavier are left out.", "These are the figures of the magnetic order that is given, and can change much with that order.", "The remaining notes are on the crystal's structure and ground state.", "r²SCAN can give a metal moments that are too large, or that the real one lacks, and can choose the wrong order."], "caution": "The crystal's structure or ground state is in some doubt; see the notes after the results.", "structure": {"cell": {"a": 2.854, "c": 8.147}, "sites": [["Ti", "2g", 0, 0, 0.258], ["Ag", "1c", 0.5, 0.5, 0], ["Al", "1d", 0.5, 0.5, 0.5]], "relaxed_in": "r²SCAN", "starting_structure": "a calculated one from the Alexandria database"}, "values": {"plasma_frequency_eV": 3.76, "rms_fermi_velocity_1e5_m_per_s": 3.91, "resistivity_times_mean_free_path_1e-16_ohm_m2": 15.0, "lowest_plasma_frequency_eV": 2.03, "highest_plasma_frequency_eV": 4.38, "resistivity_times_mean_free_path_along_best_axis_1e-16_ohm_m2": 11.5, "resistivity_times_mean_free_path_along_worst_axis_1e-16_ohm_m2": 37.2}, "ground_state": {"method": "r²SCAN", "program": "dft", "energy_above_hull_meV_per_atom": 51, "magnetic_order": "antiferromagnetic", "kind_of_order_is_decided_in_this_method": false}, "notes_on_the_results": {"notes": ["The plasma frequency is 4.38 eV in the ab plane and 2.03 along c, with a root mean square of 3.76. On their own k-mesh, these sums have 0.59 states per eV and atom at the Fermi level.", "The resistivity times λ is 11.5 × 10⁻¹⁶ Ω m² in the ab plane and 37.2 along c, with a harmonic mean of 15.0.", "The remaining notes are on the crystal's structure and ground state.", "The magnetic order is undecided, since the lowest states are too close to rank with confidence."]}, "run_times": {"this_property": ["r²SCAN single point with band energies, 3 runs (8 atoms, 1,568 k-points, spin-polarised): from 22 s (bands at 70 k-points) to 48 s (bands at 320 k-points) on 16 vCPUs (AMD EPYC), summing to 99 s.", "BoltzTraP2, band interpolation and Boltzmann transport, 2 runs (8 atoms, 12 bands): 8 s (70 irreducible k-points) and 8 s (162 irreducible k-points) on 4 vCPUs (AMD EPYC).", "Together these used 27 vCPU-minutes."]}}